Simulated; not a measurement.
{"series": "exchange with a surface group, as the site's atoms change (reaction: GeH₄(g) + H* → GeH₃* + H₂(g); crystal: Ge; face: (001)-2×1; cover of the other sites: H)", "what_changes": "the site's atoms", "about": "These values are gathered from the members' own records, and the series may have further members that aren't given here. A pair of members is compared in the methods that have both. The methods disagree on it if two put it in opposite orders, each by more than any stated margin, and it's otherwise too close to tell if one is within that margin. Signs are counted likewise. A percentage is null where the mean size is within the margin. Agreement between methods doesn't show that they're right.", "quantities": [{"quantity": "the barrier from the lowest earlier minimum on the surface to the saddle, in eV", "methods_and_checks": [{"for": ["at a surface Ge atom"], "about": "Plane-wave PAW DFT on slabs in the DFT code, with no zero-point terms. A learned potential proposed the structures, r²SCAN+rVV10 converged them, and any other method is a single point on those. This sort of step hasn't been checked against measurements. Where 17 of our saddles' energies from the gas were set against experiments, mostly for small molecules on silicon and metals, r²SCAN+rVV10 was off by 0.38 eV on average (70% of their mean size), and too low in 16. On the same structures the error was 0.30 eV (55%) in rev-vdW-DF2, 0.28 eV (51%) in RPBE. RPBE has no dispersion term, so can put a state that dispersion binds, as it does a large adsorbed molecule, far too high. The methods' agreement is therefore also counted without it."}, {"for": ["at a surface Sn atom next to Ge"], "about": "Plane-wave PAW DFT on slabs in the DFT code, with no zero-point terms. A learned potential proposed the structures, r²SCAN+rVV10 converged them, and any other method is a single point on those. This sort of step hasn't been checked against measurements. Where 17 of our saddles' energies from the gas were set against experiments, mostly for small molecules on silicon and metals, r²SCAN+rVV10 was off by 0.38 eV on average (70% of their mean size), and too low in 16. On the same structures the error was 0.30 eV (55%) in rev-vdW-DF2, 0.28 eV (51%) in RPBE. RPBE has no dispersion term, so can put a state that dispersion binds, as it does a large adsorbed molecule, far too high. The methods' agreement is therefore also counted without it. A value “on a cluster” is a hybrid's on the slab, corrected to the named method on a cluster that is cut from it, and so isn't independent of that hybrid's."}], "members": [{"member": "at a surface Ge atom", "note": "Its own record lists a doubt.", "r²SCAN+rVV10": 2.08, "HSE06-D3(BJ)": 2.15, "rev-vdW-DF2": 1.93, "RPBE": 2.0, "ωB97M-V": 2.26}, {"member": "at a surface Sn atom next to Ge", "note": "Its own record lists a doubt.", "r²SCAN+rVV10": 2.07, "CCSD(T) on a cluster": 2.22, "HSE06-D3(BJ)": 2.15, "rev-vdW-DF2": 1.93, "RPBE": 1.99, "ωB97M-V": 2.26}], "agreement": {"margin": 0.03, "all methods but RPBE and CCSD(T) on a cluster": {"on_each_member's_sign": {"agree": 2, "disagree": 0}, "on_each_pair's_order": {"agree": 0, "disagree": 0, "too_close_to_tell": 1}}, "all methods": {"on_each_member's_sign": {"agree": 2, "disagree": 0}, "on_each_pair's_order": {"agree": 0, "disagree": 0, "too_close_to_tell": 1}}, "HSE06-D3(BJ) against r²SCAN+rVV10": {"on_each_member's_sign": {"agree": 2, "disagree": 0}, "on_each_pair's_order": {"agree": 0, "disagree": 0, "too_close_to_tell": 1}, "mean_difference": 0.075, "mean_absolute_difference_as_percent_of_the_mean_size": 3.6, "mean_absolute_difference_in_changes_between_members_as_percent_of_their_mean_size": null}, "rev-vdW-DF2 against r²SCAN+rVV10": {"on_each_member's_sign": {"agree": 2, "disagree": 0}, "on_each_pair's_order": {"agree": 0, "disagree": 0, "too_close_to_tell": 1}, "mean_difference": -0.145, "mean_absolute_difference_as_percent_of_the_mean_size": 7.0, "mean_absolute_difference_in_changes_between_members_as_percent_of_their_mean_size": null}, "ωB97M-V against r²SCAN+rVV10": {"on_each_member's_sign": {"agree": 2, "disagree": 0}, "on_each_pair's_order": {"agree": 0, "disagree": 0, "too_close_to_tell": 1}, "mean_difference": 0.185, "mean_absolute_difference_as_percent_of_the_mean_size": 8.9, "mean_absolute_difference_in_changes_between_members_as_percent_of_their_mean_size": null}, "RPBE against r²SCAN+rVV10": {"on_each_member's_sign": {"agree": 2, "disagree": 0}, "on_each_pair's_order": {"agree": 0, "disagree": 0, "too_close_to_tell": 1}, "mean_difference": -0.08, "mean_absolute_difference_as_percent_of_the_mean_size": 3.9, "mean_absolute_difference_in_changes_between_members_as_percent_of_their_mean_size": null}}}, {"quantity": "the largest rise on the whole way from the reactants to the products, any desorption included, in eV", "methods_and_checks": [{"for": ["at a surface Ge atom"], "about": "Plane-wave PAW DFT on slabs in the DFT code, with no zero-point terms. A learned potential proposed the structures, r²SCAN+rVV10 converged them, and any other method is a single point on those. This sort of step hasn't been checked against measurements. Where 17 of our saddles' energies from the gas were set against experiments, mostly for small molecules on silicon and metals, r²SCAN+rVV10 was off by 0.38 eV on average (70% of their mean size), and too low in 16. On the same structures the error was 0.30 eV (55%) in rev-vdW-DF2, 0.28 eV (51%) in RPBE. RPBE has no dispersion term, so can put a state that dispersion binds, as it does a large adsorbed molecule, far too high. The methods' agreement is therefore also counted without it."}, {"for": ["at a surface Sn atom next to Ge"], "about": "Plane-wave PAW DFT on slabs in the DFT code, with no zero-point terms. A learned potential proposed the structures, r²SCAN+rVV10 converged them, and any other method is a single point on those. This sort of step hasn't been checked against measurements. Where 17 of our saddles' energies from the gas were set against experiments, mostly for small molecules on silicon and metals, r²SCAN+rVV10 was off by 0.38 eV on average (70% of their mean size), and too low in 16. On the same structures the error was 0.30 eV (55%) in rev-vdW-DF2, 0.28 eV (51%) in RPBE. RPBE has no dispersion term, so can put a state that dispersion binds, as it does a large adsorbed molecule, far too high. The methods' agreement is therefore also counted without it. A value “on a cluster” is a hybrid's on the slab, corrected to the named method on a cluster that is cut from it, and so isn't independent of that hybrid's."}], "members": [{"member": "at a surface Ge atom", "note": "Its own record lists a doubt.", "r²SCAN+rVV10": 2.08, "HSE06-D3(BJ)": 2.15, "rev-vdW-DF2": 1.93, "RPBE": 2.18, "ωB97M-V": 2.26}, {"member": "at a surface Sn atom next to Ge", "note": "Its own record lists a doubt.", "r²SCAN+rVV10": 2.07, "CCSD(T) on a cluster": 2.22, "HSE06-D3(BJ)": 2.15, "rev-vdW-DF2": 1.93, "RPBE": 2.17, "ωB97M-V": 2.26}], "agreement": {"margin": 0.03, "all methods but RPBE and CCSD(T) on a cluster": {"on_each_member's_sign": {"agree": 2, "disagree": 0}, "on_each_pair's_order": {"agree": 0, "disagree": 0, "too_close_to_tell": 1}}, "all methods": {"on_each_member's_sign": {"agree": 2, "disagree": 0}, "on_each_pair's_order": {"agree": 0, "disagree": 0, "too_close_to_tell": 1}}, "HSE06-D3(BJ) against r²SCAN+rVV10": {"on_each_member's_sign": {"agree": 2, "disagree": 0}, "on_each_pair's_order": {"agree": 0, "disagree": 0, "too_close_to_tell": 1}, "mean_difference": 0.075, "mean_absolute_difference_as_percent_of_the_mean_size": 3.6, "mean_absolute_difference_in_changes_between_members_as_percent_of_their_mean_size": null}, "rev-vdW-DF2 against r²SCAN+rVV10": {"on_each_member's_sign": {"agree": 2, "disagree": 0}, "on_each_pair's_order": {"agree": 0, "disagree": 0, "too_close_to_tell": 1}, "mean_difference": -0.145, "mean_absolute_difference_as_percent_of_the_mean_size": 7.0, "mean_absolute_difference_in_changes_between_members_as_percent_of_their_mean_size": null}, "ωB97M-V against r²SCAN+rVV10": {"on_each_member's_sign": {"agree": 2, "disagree": 0}, "on_each_pair's_order": {"agree": 0, "disagree": 0, "too_close_to_tell": 1}, "mean_difference": 0.185, "mean_absolute_difference_as_percent_of_the_mean_size": 8.9, "mean_absolute_difference_in_changes_between_members_as_percent_of_their_mean_size": null}, "RPBE against r²SCAN+rVV10": {"on_each_member's_sign": {"agree": 2, "disagree": 0}, "on_each_pair's_order": {"agree": 0, "disagree": 0, "too_close_to_tell": 1}, "mean_difference": 0.1, "mean_absolute_difference_as_percent_of_the_mean_size": 4.8, "mean_absolute_difference_in_changes_between_members_as_percent_of_their_mean_size": null}}}, {"quantity": "the saddle's energy from the gas, in eV", "methods_and_checks": [{"for": ["at a surface Ge atom"], "about": "Plane-wave PAW DFT on slabs in the DFT code, with no zero-point terms. A learned potential proposed the structures, r²SCAN+rVV10 converged them, and any other method is a single point on those. This sort of step hasn't been checked against measurements. Where 17 of our saddles' energies from the gas were set against experiments, mostly for small molecules on silicon and metals, r²SCAN+rVV10 was off by 0.38 eV on average (70% of their mean size), and too low in 16. On the same structures the error was 0.30 eV (55%) in rev-vdW-DF2, 0.28 eV (51%) in RPBE. RPBE has no dispersion term, so can put a state that dispersion binds, as it does a large adsorbed molecule, far too high. The methods' agreement is therefore also counted without it."}, {"for": ["at a surface Sn atom next to Ge"], "about": "Plane-wave PAW DFT on slabs in the DFT code, with no zero-point terms. A learned potential proposed the structures, r²SCAN+rVV10 converged them, and any other method is a single point on those. This sort of step hasn't been checked against measurements. Where 17 of our saddles' energies from the gas were set against experiments, mostly for small molecules on silicon and metals, r²SCAN+rVV10 was off by 0.38 eV on average (70% of their mean size), and too low in 16. On the same structures the error was 0.30 eV (55%) in rev-vdW-DF2, 0.28 eV (51%) in RPBE. RPBE has no dispersion term, so can put a state that dispersion binds, as it does a large adsorbed molecule, far too high. The methods' agreement is therefore also counted without it. A value “on a cluster” is a hybrid's on the slab, corrected to the named method on a cluster that is cut from it, and so isn't independent of that hybrid's."}], "members": [{"member": "at a surface Ge atom", "note": "Its own record lists a doubt.", "r²SCAN+rVV10": 1.87, "HSE06-D3(BJ)": 1.83, "rev-vdW-DF2": 1.74, "RPBE": 2.18, "ωB97M-V": 1.97}, {"member": "at a surface Sn atom next to Ge", "note": "Its own record lists a doubt.", "r²SCAN+rVV10": 1.87, "CCSD(T) on a cluster": 1.95, "HSE06-D3(BJ)": 1.83, "rev-vdW-DF2": 1.75, "RPBE": 2.17, "ωB97M-V": 1.98}], "agreement": {"margin": 0.03, "all methods but RPBE and CCSD(T) on a cluster": {"on_each_member's_sign": {"agree": 2, "disagree": 0}, "on_each_pair's_order": {"agree": 0, "disagree": 0, "too_close_to_tell": 1}}, "all methods": {"on_each_member's_sign": {"agree": 2, "disagree": 0}, "on_each_pair's_order": {"agree": 0, "disagree": 0, "too_close_to_tell": 1}}, "HSE06-D3(BJ) against r²SCAN+rVV10": {"on_each_member's_sign": {"agree": 2, "disagree": 0}, "on_each_pair's_order": {"agree": 0, "disagree": 0, "too_close_to_tell": 1}, "mean_difference": -0.04, "mean_absolute_difference_as_percent_of_the_mean_size": 2.1, "mean_absolute_difference_in_changes_between_members_as_percent_of_their_mean_size": null}, "rev-vdW-DF2 against r²SCAN+rVV10": {"on_each_member's_sign": {"agree": 2, "disagree": 0}, "on_each_pair's_order": {"agree": 0, "disagree": 0, "too_close_to_tell": 1}, "mean_difference": -0.125, "mean_absolute_difference_as_percent_of_the_mean_size": 6.7, "mean_absolute_difference_in_changes_between_members_as_percent_of_their_mean_size": null}, "ωB97M-V against r²SCAN+rVV10": {"on_each_member's_sign": {"agree": 2, "disagree": 0}, "on_each_pair's_order": {"agree": 0, "disagree": 0, "too_close_to_tell": 1}, "mean_difference": 0.105, "mean_absolute_difference_as_percent_of_the_mean_size": 5.6, "mean_absolute_difference_in_changes_between_members_as_percent_of_their_mean_size": null}, "RPBE against r²SCAN+rVV10": {"on_each_member's_sign": {"agree": 2, "disagree": 0}, "on_each_pair's_order": {"agree": 0, "disagree": 0, "too_close_to_tell": 1}, "mean_difference": 0.305, "mean_absolute_difference_as_percent_of_the_mean_size": 16.3, "mean_absolute_difference_in_changes_between_members_as_percent_of_their_mean_size": null}}}, {"quantity": "the adsorption energy, in eV", "methods_and_checks": [{"for": ["at a surface Ge atom"], "about": "Plane-wave PAW DFT on slabs in the DFT code, with no zero-point terms. A learned potential proposed the structures, r²SCAN+rVV10 converged them, and any other method is a single point on those. This sort of step hasn't been checked against measurements. Where 17 of our saddles' energies from the gas were set against experiments, mostly for small molecules on silicon and metals, r²SCAN+rVV10 was off by 0.38 eV on average (70% of their mean size), and too low in 16. On the same structures the error was 0.30 eV (55%) in rev-vdW-DF2, 0.28 eV (51%) in RPBE. RPBE has no dispersion term, so can put a state that dispersion binds, as it does a large adsorbed molecule, far too high. The methods' agreement is therefore also counted without it."}, {"for": ["at a surface Sn atom next to Ge"], "about": "Plane-wave PAW DFT on slabs in the DFT code, with no zero-point terms. A learned potential proposed the structures, r²SCAN+rVV10 converged them, and any other method is a single point on those. This sort of step hasn't been checked against measurements. Where 17 of our saddles' energies from the gas were set against experiments, mostly for small molecules on silicon and metals, r²SCAN+rVV10 was off by 0.38 eV on average (70% of their mean size), and too low in 16. On the same structures the error was 0.30 eV (55%) in rev-vdW-DF2, 0.28 eV (51%) in RPBE. RPBE has no dispersion term, so can put a state that dispersion binds, as it does a large adsorbed molecule, far too high. The methods' agreement is therefore also counted without it. A value “on a cluster” is a hybrid's on the slab, corrected to the named method on a cluster that is cut from it, and so isn't independent of that hybrid's."}], "members": [{"member": "at a surface Ge atom", "note": "Its own record lists a doubt.", "r²SCAN+rVV10": -0.21, "HSE06-D3(BJ)": -0.32, "rev-vdW-DF2": -0.19, "RPBE": 0.18, "ωB97M-V": -0.28}, {"member": "at a surface Sn atom next to Ge", "note": "Its own record lists a doubt.", "r²SCAN+rVV10": -0.21, "CCSD(T) on a cluster": -0.27, "HSE06-D3(BJ)": -0.32, "rev-vdW-DF2": -0.19, "RPBE": 0.18, "ωB97M-V": -0.28}], "agreement": {"margin": 0.03, "all methods but RPBE and CCSD(T) on a cluster": {"on_each_member's_sign": {"agree": 2, "disagree": 0}, "on_each_pair's_order": {"agree": 0, "disagree": 0, "too_close_to_tell": 1}}, "all methods": {"on_each_member's_sign": {"agree": 0, "disagree": 2}, "on_each_pair's_order": {"agree": 0, "disagree": 0, "too_close_to_tell": 1}}, "HSE06-D3(BJ) against r²SCAN+rVV10": {"on_each_member's_sign": {"agree": 2, "disagree": 0}, "on_each_pair's_order": {"agree": 0, "disagree": 0, "too_close_to_tell": 1}, "mean_difference": -0.11, "mean_absolute_difference_as_percent_of_the_mean_size": 52.4, "mean_absolute_difference_in_changes_between_members_as_percent_of_their_mean_size": null}, "rev-vdW-DF2 against r²SCAN+rVV10": {"on_each_member's_sign": {"agree": 2, "disagree": 0}, "on_each_pair's_order": {"agree": 0, "disagree": 0, "too_close_to_tell": 1}, "mean_difference": 0.02, "mean_absolute_difference_as_percent_of_the_mean_size": 9.5, "mean_absolute_difference_in_changes_between_members_as_percent_of_their_mean_size": null}, "ωB97M-V against r²SCAN+rVV10": {"on_each_member's_sign": {"agree": 2, "disagree": 0}, "on_each_pair's_order": {"agree": 0, "disagree": 0, "too_close_to_tell": 1}, "mean_difference": -0.07, "mean_absolute_difference_as_percent_of_the_mean_size": 33.3, "mean_absolute_difference_in_changes_between_members_as_percent_of_their_mean_size": null}, "RPBE against r²SCAN+rVV10": {"on_each_member's_sign": {"agree": 0, "disagree": 2}, "on_each_pair's_order": {"agree": 0, "disagree": 0, "too_close_to_tell": 1}, "mean_difference": 0.39, "mean_absolute_difference_as_percent_of_the_mean_size": 185.7, "mean_absolute_difference_in_changes_between_members_as_percent_of_their_mean_size": null}}}, {"quantity": "the reaction energy, in eV", "methods_and_checks": [{"for": ["at a surface Ge atom"], "about": "Plane-wave PAW DFT on slabs in the DFT code, with no zero-point terms. A learned potential proposed the structures, r²SCAN+rVV10 converged them, and any other method is a single point on those. This sort of step hasn't been checked against measurements. Where 17 of our saddles' energies from the gas were set against experiments, mostly for small molecules on silicon and metals, r²SCAN+rVV10 was off by 0.38 eV on average (70% of their mean size), and too low in 16. On the same structures the error was 0.30 eV (55%) in rev-vdW-DF2, 0.28 eV (51%) in RPBE. RPBE has no dispersion term, so can put a state that dispersion binds, as it does a large adsorbed molecule, far too high. The methods' agreement is therefore also counted without it."}, {"for": ["at a surface Sn atom next to Ge"], "about": "Plane-wave PAW DFT on slabs in the DFT code, with no zero-point terms. A learned potential proposed the structures, r²SCAN+rVV10 converged them, and any other method is a single point on those. This sort of step hasn't been checked against measurements. Where 17 of our saddles' energies from the gas were set against experiments, mostly for small molecules on silicon and metals, r²SCAN+rVV10 was off by 0.38 eV on average (70% of their mean size), and too low in 16. On the same structures the error was 0.30 eV (55%) in rev-vdW-DF2, 0.28 eV (51%) in RPBE. RPBE has no dispersion term, so can put a state that dispersion binds, as it does a large adsorbed molecule, far too high. The methods' agreement is therefore also counted without it. A value “on a cluster” is a hybrid's on the slab, corrected to the named method on a cluster that is cut from it, and so isn't independent of that hybrid's."}], "members": [{"member": "at a surface Ge atom", "note": "Its own record lists a doubt.", "r²SCAN+rVV10": -0.43, "HSE06-D3(BJ)": -0.53, "rev-vdW-DF2": -0.47, "RPBE": -0.24, "ωB97M-V": -0.39}, {"member": "at a surface Sn atom next to Ge", "note": "Its own record lists a doubt.", "r²SCAN+rVV10": -0.53, "HSE06-D3(BJ)": -0.62, "rev-vdW-DF2": -0.58, "RPBE": -0.4, "ωB97M-V": -0.48}], "agreement": {"margin": 0.03, "all methods but RPBE": {"on_each_member's_sign": {"agree": 2, "disagree": 0}, "on_each_pair's_order": {"agree": 1, "disagree": 0}}, "all methods": {"on_each_member's_sign": {"agree": 2, "disagree": 0}, "on_each_pair's_order": {"agree": 1, "disagree": 0}}, "HSE06-D3(BJ) against r²SCAN+rVV10": {"on_each_member's_sign": {"agree": 2, "disagree": 0}, "on_each_pair's_order": {"agree": 1, "disagree": 0}, "mean_difference": -0.095, "mean_absolute_difference_as_percent_of_the_mean_size": 19.8, "mean_absolute_difference_in_changes_between_members_as_percent_of_their_mean_size": 10.0}, "rev-vdW-DF2 against r²SCAN+rVV10": {"on_each_member's_sign": {"agree": 2, "disagree": 0}, "on_each_pair's_order": {"agree": 1, "disagree": 0}, "mean_difference": -0.045, "mean_absolute_difference_as_percent_of_the_mean_size": 9.4, "mean_absolute_difference_in_changes_between_members_as_percent_of_their_mean_size": 10.0}, "ωB97M-V against r²SCAN+rVV10": {"on_each_member's_sign": {"agree": 2, "disagree": 0}, "on_each_pair's_order": {"agree": 1, "disagree": 0}, "mean_difference": 0.045, "mean_absolute_difference_as_percent_of_the_mean_size": 9.4, "mean_absolute_difference_in_changes_between_members_as_percent_of_their_mean_size": 10.0}, "RPBE against r²SCAN+rVV10": {"on_each_member's_sign": {"agree": 2, "disagree": 0}, "on_each_pair's_order": {"agree": 1, "disagree": 0}, "mean_difference": 0.16, "mean_absolute_difference_as_percent_of_the_mean_size": 33.3, "mean_absolute_difference_in_changes_between_members_as_percent_of_their_mean_size": 60.0}}}]}